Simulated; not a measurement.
{"fragment": "SiH2N(C(CH3)(NCH(CH3)2))(CH(CH3)2)", "formula": "SiC8H19N2", "face": "NiSi(010)", "about": "Part of a network of reactions for the thermal atomic layer deposition of NiSi on itself. The slab was cut from the crystal at rev-vdW-DF2's lattice (a = 5.156, b = 3.364, c = 5.600 Å), and is 6.7 Å thick, with its lowest 40% of atoms held and Ni and Si outermost. In rev-vdW-DF2 its surface energy is 16% above that of the lowest face that was tried, (111), at chemical potentials midway between those of the film's equilibria with its two neighbouring solids. In rev-vdW-DF2's tests of this slab with Cl, CO and an adatom, a finer k-mesh than the energies' moved an energy of adsorption by up to 0.01 eV (0.9%), a wider cell (where the site was the same) by 0.05 eV (3.9%), and more held layers by 0.03 eV (2.3%), where the percentages are of those energies' mean size. Large adsorbates in the wide cell also shift the top atoms sideways, by up to 0.5 Å, which those tests don't cover. ", "method": "Plane-wave PAW DFT. rev-vdW-DF2 made the structures and vibrations, from starts that learned potentials proposed, and r²SCAN+rVV10, optB88-vdW and RPBE are single points on those structures. optB88-vdW is close kin to rev-vdW-DF2, so their agreement shows little, and RPBE has no dispersion, so it binds large fragments too weakly. A star marks what is adsorbed. Each fragment is alone in its cell on a clean face, where a film that grows is crowded and rough. Energies are electronic, with no zero-point energy unless they say so. The slab is Ni60Si60, with its lowest 48 atoms held, in a cell of 1.73 nm² by 25 Å, with a dipole correction. Its k-mesh is 2×2 shifted for structures and 3×3 shifted for energies, which are extrapolated from a Gaussian smearing of 0.2 eV. Each energy had a search for lower electronic states. rev-vdW-DF2's also tested for a magnet, and the other methods have spin only where it found one. Free molecules and solids were relaxed in rev-vdW-DF2 too, in cells and meshes of their own, and each method has one cutoff for them and the slab. Atoms count as bonded within 1.22 times the sum of their covalent radii plus 0.1 Å, and hollows of different stacking aren't told apart. Wavenumbers are with the slab held still, so by the reduced mass the stretch of a bond to one of its atoms is too low, by up to about half where that atom is much the lighter.", "search": "The learned potential PET-MAD relaxed 112 starts, which were made by docking it at random sites. It then tried 96 changes to the lowest. Another learned potential relaxed 144 more starts. DFT relaxed 4 of the proposed structures.", "known_errors": ["Against 9 binding energies of H, O and small molecules on Ru, Rh and Ir, derived from measurements, the mean absolute error was 0.33 eV (29% of the mean size) in rev-vdW-DF2, 0.49 (43%) in r²SCAN+rVV10, 0.33 (29%) in optB88-vdW and 0.29 (25%) in RPBE. In rev-vdW-DF2, all of them were too strong. RPBE's error is mostly that of NH₃ and two alkanes, which it binds too weakly or not at all. In rev-vdW-DF2, 7 differences between them of over 0.2 eV (0.61 on average) were 25% off, and 100% had the right sign. So rev-vdW-DF2 missed our pass mark (0.2 eV and 25%, with differences under 50% off and 85% right in sign). Trends between faces are barely tested. No measured case had a halogen, a precursor or a large ligand, or was on Mo or a compound.", "A random 75 early fragments were searched again, about three times as hard and from another seed. In rev-vdW-DF2 that found a state over 0.1 eV lower (3% of a mean formation energy) in 6 of them, by at most 0.8 eV. The larger ones among them had had about 50 to 65 starts on PET-MAD, where later ones have 112."], "first_starts_that_became_something_else_on_PET-MAD": {"SiHN(C(CH3)(NCH(CH3)2))(CH(CH3)2)* + H*": 8, "[CH3][CH]([CH3])[N]1[SiH2]2[N]([CH]([CH3])[CH3])[C]12[CH3]*": 5, "[CH3][CH]([CH3])[N]1[SiH]2[N]([CH]([CH3])[CH3])[C]12[CH3]* + H*": 5, "cyclo[C(CH3)N(CH(CH3)2)SiH2N(CH(CH3)2)]*": 4, "others": 6}, "formation_energy_eV": {"reaction": "8 CH4(g) + 2 NH3(g) + SiH4(g) → SiH2N(C(CH3)(NCH(CH3)2))(CH(CH3)2)* + 11.5 H2(g)", "rev-vdW-DF2": 3.88, "r²SCAN+rVV10": 4.44, "optB88-vdW": 3.82, "RPBE": 7.59, "range": "3.77 eV, 76% of their mean size (0.62 eV without RPBE)", "signs": "agree"}, "in_rev-vdW-DF2": {"bonded": "C to 1 Si; N to 1 Si; Si to 2 Ni; H to 1 Ni", "bonds_to_the_slab_Å": {"C5–Si(s)": [2.02], "N6–Si(s)": [1.75], "Si18–Ni(s)": [2.27, 2.35], "H20–Ni(s)": [1.64]}, "own_bonds_Å": {"C1–C5": 1.53, "C5–N6": 1.5, "N6–C7": 1.49, "C7–C9": 1.53, "C7–C13": 1.53, "C5–N17": 1.47, "N17–Si18": 1.75, "Si18–H19": 1.49, "Si18–H20": 1.63, "N17–C21": 1.49, "C21–C23": 1.53, "C21–C27": 1.53}, "bader_charge_e": -1.05, "bader_charges_e": {"C1": 0.0, "C5": 0.08, "N6": -1.36, "C7": 0.34, "C9": 0.01, "C13": 0.01, "N17": -1.39, "Si18": 2.09, "C21": 0.35, "C23": 0.02, "C27": 0.02}, "work_function_eV": {"clean": 5.02, "with_it": 4.21}, "d_band_centre_of_the_bonded_atoms_when_clean_eV": -1.77, "largest_move_of_a_slab_atom_Å": 0.51, "poses_and_their_eV_above_it_on_the_structures_mesh": [["C to 1 Si; N to 1 Si; Si to 2 Ni; H to 1 Ni", 0.0], ["C to 1 Si; N to 1 Si; Si to 2 Ni; H to 1 Ni", 0.23], ["C to 1 Si; N to 1 Si; Si to 1 Ni and 1 Si; H to 1 Ni", 0.33], ["C to 1 Si; N to 1 Si; Si to 1 Ni and 2 Si; H to 1 Ni", 0.42]], "structure_Å": "C1 0.00 0.00 2.44; H2 -1.05 -0.30 2.60; H3 0.55 -0.11 3.38; H4 0.46 -0.70 1.72; C5 0.12 1.42 1.86; N6 1.57 1.74 1.67; C7 2.34 1.93 2.93; H8 1.60 1.94 3.74; C9 3.04 3.29 2.94; H10 2.32 4.11 2.82; H11 3.78 3.35 2.12; H12 3.59 3.44 3.88; C13 3.34 0.80 3.19; H14 2.87 -0.19 3.14; H15 4.16 0.82 2.45; H16 3.79 0.92 4.19; N17 -0.55 2.43 2.69; Si18 -1.02 3.90 1.88; H19 -1.77 4.72 2.87; H20 0.37 4.74 1.73; C21 -1.14 2.09 4.01; H22 -0.68 1.14 4.33; C23 -2.66 1.87 3.92; H24 -2.90 1.11 3.16; H25 -3.06 1.53 4.88; H26 -3.18 2.80 3.64; C27 -0.78 3.12 5.08; H28 -1.27 4.09 4.90; H29 -1.11 2.76 6.07; H30 0.30 3.29 5.12; Si(s) -0.88 1.39 0.10; Si(s) 2.33 1.56 0.11; Ni(s) 0.11 4.99 0.13; Ni(s) -2.00 3.56 -0.14"}, "run_times": ["a search for a fragment's poses with the learned potential PET-MAD (150 atoms): 1,925 s on 16 vCPUs (Intel Xeon).", "relaxations with a learned potential, and not DFT (150 atoms): 41 s on one shared H100.", "rev-vdW-DF2 relaxation of a slab, 5 runs (120 to 150 atoms): 128 to 694 s each on 16 vCPUs (AMD EPYC, Intel Xeon).", "rev-vdW-DF2 single point on a slab, with a search for lower electronic states, 3 runs (120 to 150 atoms): 95 to 816 s each on 16 vCPUs (Intel Xeon).", "r²SCAN+rVV10 single point on a slab, with a search for lower electronic states, 2 runs (120 to 150 atoms): 472 to 1,204 s each on 16 vCPUs (Intel Xeon).", "optB88-vdW single point on a slab, with a search for lower electronic states, 2 runs (120 to 150 atoms): 124 to 227 s each on 16 vCPUs (AMD EPYC, Intel Xeon).", "RPBE single point on a slab, with a search for lower electronic states, 2 runs (120 to 150 atoms): 119 to 279 s each on 16 vCPUs (Intel Xeon).", "rev-vdW-DF2 force constants of an adsorbate by finite differences in the DFT code, 5 runs (150 atoms): 1,517 to 3,553 s each on 16 vCPUs (Intel Xeon)."]}